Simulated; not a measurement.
{"title": "F₂ breaking the Si–Si back bond of (*Si)₂(*SiH)SiF, on Si(100)-(2×1), with one H on each dimer atom", "sort": "cleavage of a back bond", "process": "chemical etching, by neutral molecules or atoms in a vacuum, with no ions, light or solvent", "equation": "(*Si)₂(*SiH)SiF + F₂(g) → (*Si)(*SiH)SiF₂ + *SiF", "notation": "A star marks an atom that is bound to the rest of the solid, a dot a dangling bond, and (g) one molecule or atom in the gas.", "surface": "Si(100)-(2×1), with one H on each dimer atom. On the reacting Si atom, F took the place of H.", "molecules": ["F₂, fluorine"], "series": [{"series": "A molecule breaks one of a surface atom's bonds (the proton's relay: none; the surface: Si(100)-(2×1), with one H on each dimer atom; the site: 1; the bond: to *Si (a back bond); the atom's end groups: F; the atom's bonds to the solid: 3)", "what_changes": "the etchant", "here": "F₂"}, {"series": "A molecule breaks one of a surface atom's bonds (the etchant: F₂; the proton's relay: none; the surface: Si(100)-(2×1), with one H on each dimer atom; the site: 1; the atom's end groups: F; the atom's bonds to the solid: 3; the kind of bond: one to the solid)", "what_changes": "the bond", "here": "to *Si (a back bond)"}, {"series": "A molecule breaks one of a surface atom's bonds (the etchant: F₂; the proton's relay: none; the surface: Si(100)-(2×1), with one H on each dimer atom; the site: 1; the bond: to *Si (a back bond); the atom's bonds to the solid: 3)", "what_changes": "the atom's end groups", "here": "F"}, {"series": "A molecule breaks one of a surface atom's bonds (the etchant: F₂; the proton's relay: none; the atom's end groups: F; the atom's bonds to the solid: 3; the kind of bond: one to the solid)", "what_changes": "the surface and its site, and where an atom has unlike bonds the one that breaks", "here": "Si(100)-(2×1), with one H on each dimer atom; site 1; (*Si)₂(*SiH)SiF; bond to *Si (a back bond)"}, {"series": "A molecule breaks one of a surface atom's bonds (the etchant: F₂; the proton's relay: none; the surface: Si(100)-(2×1), with one H on each dimer atom; the site: 1; the atom's end groups at first: F; the kind of bond: one to the solid; the earlier steps' gas: HF)", "what_changes": "the number of earlier steps on that atom, and where an atom has unlike bonds the one that breaks", "here": "0, (*Si)₂(*SiH)SiF, bond to *Si (a back bond)"}, {"series": "A molecule breaks one of a surface atom's bonds (the etchant: X₂; the proton's relay: none; the surface: Si(100)-(2×1), with one H on each dimer atom; the site: 1; the bond: to *Si (a back bond); the atom's end groups: X; the atom's bonds to the solid: 3)", "what_changes": "the halogen X", "here": "F"}], "method": {"slab": "The slab was cut from the bulk crystal, with 7 atomic layers and an H-capped back. The lowest 2 layers and their H are held. For this record DFT relaxed all but the 32 held atoms of the slab's 80 (Si₅₆H₂₃F), in a periodic cell of 10.87 by 10.87 Å at 90° (1.18 nm²) that is 22.5 Å high.", "dft": "Plane-wave PAW DFT, with a cutoff of 570 eV (around which the plane waves fade out), a 2×2 mesh of k-points shifted from Γ by 0.5 and 0.5 of a step, Gaussian smearing of 0.01 eV and a dipole correction. Each gas is one molecule in a box, at the same cutoff. Structures were converged on r²SCAN+rVV10's own forces, to 0.03 eV/Å unless a doubt says otherwise, by our optimiser, in which a learned potential only chooses the next point. Each energy is then a single point with a search for lower electronic states, magnetic ones included. The values in HSE06-D3(BJ), rev-vdW-DF2, RPBE and ωB97M-V are such single points on r²SCAN+rVV10's structures, and not those methods' own minima or saddles. RPBE has no dispersion term, so can put a state that dispersion binds, as it does a large adsorbed molecule, far too high.", "search": "Paths were searched with the potential PET-MAD (PET-MAD-S 1.6, learned from r²SCAN without spin), with D3(BJ) added. From 2 choices of reacting atoms it relaxed 80 poses with the bonds half made, tried to climb from 16 of them to saddles, and drove the bonds from 26 other starts, and found 0 paths. A path, or another reaction altogether, may exist. Beside those counts, a second search from 40 new starts, with another learned potential, offered DFT no further path. Paths that begin after some other reaction were refused. That was so for 13 of the first search's tries, so another reaction may come first. Products with no other broken bond were also sought from every side of the bond. In a further try DFT led the etchant to the bond along 1 open line, which PET-MAD had helped to choose. On a line, one of the etchant's atoms was held near points 0.2 Å apart while the rest relaxed roughly, and was then let go. Saddles were sought freely from the humps of any line that ended as asked. Of 1 start, none gave the step's new bonds with no other change, and 1 took the etchant to another atom or bond.", "zero_point_terms": "They are harmonic, from the vibrations of 14 atoms at and around the reacting bonds, with all the others held.", "warnings": "The optimiser's points go through the program's interface for dynamics, which can warn of a trajectory's energy whenever the search jumps to an unrelated structure. A real change of electronic state at a given structure shows against its single point, and is then listed as a doubt."}, "known_errors": ["Where 17 saddles from the same search were set against experiments, mostly for small molecules on silicon and metals, r²SCAN+rVV10's energy from the gas was off by 0.38 eV on average (70% of their mean size), and too low in 16. Against seven measured activation energies of eliminations from silanes, halodisilanes and germanes in the gas, r²SCAN+rVV10 with zero-point terms was off by 0.18 eV on average (8%), and missed our mark on the changes between like reactions (0.28 eV off, or about 100% of their mean size). On those molecules ωB97M-V (7%) and CCSD(T) (5%) met our marks. The highest step of one atom's removal didn't predict the measured activation energies of eight whole etches of Si and SiO₂, and missed our mark. Three of those, all by halogens or their atoms, had a stage for which no path to a stable product was found, and the other five were off by 0.8 eV on average (about 80%).", "In a random 44 steps with a whole barrier, a harder search from another seed moved that by a mean 0.04 eV (3%), and lowered no highest saddle by over 0.05 eV, but in two it found only a barrier 0.3 or 0.5 eV (5 or 48%) higher. Of eight with a partial or stray path, it lowered one by 1.05 eV (75% of those barriers' mean). Of 11 with no barrier, it gave a saddle in one. ", "Energies are electronic ones, extrapolated to no smearing, with no zero-point, thermal or entropy terms and no spin–orbit coupling. They hold for this slab and coverage, and the slab's size wasn't varied for this case."], "doubts": ["In this step both of the molecule's halves form new bonds. A step in which one atom is taken and the rest escapes as a radical wasn't searched, and may be easier.", "This is the flat monohydride, whereas a wafer that was last cleaned in HF is rougher and richer in H."], "reacting_bonds": {"mechanism_searched": "The reacting Si atom gains F, and the Si atom from which it parts gains F.", "where_the_product's_search_began": "directly", "bonds_to_form": ["Si49–F81", "Si41–F82"], "bonds_to_break": ["F81–F82", "Si49–Si41"]}, "outcome": "No path for this step was found, so the barrier is unknown. The search ended thus: “The search with the potential found no path.” The product is the lowest that a separate search with the potential found, relaxed by DFT.", "values": [{"quantity": "barrier", "definition": "No path was found.", "eV": null}, {"quantity": "reaction energy", "definition": "The energy of the surface after the step less that of the reactants apart. It's negative where the step releases energy.", "eV": {"r²SCAN+rVV10": -7.27, "HSE06-D3(BJ)": -6.99, "rev-vdW-DF2": -6.88, "RPBE": -6.21, "ωB97M-V": -7.4}, "agreement": "The slab's 4 methods with dispersion agree on the sign, and span 0.52 eV, or 7% of r²SCAN+rVV10's value. RPBE, without dispersion, has the same sign as r²SCAN+rVV10.", "zero_point_term_to_add_eV": {"r²SCAN+rVV10": 0.07}}], "states": {"about": "All of these are r²SCAN+rVV10's, unless a key names another method. An atom's number is its place in the cell, and a bonded neighbour is any atom within about 1.3 times the sum of the covalent radii, which at a saddle can be a mere contact. Energies count from the surface before the step, with any arriving gas far away. Stiff vibrations are the harmonic ones above 1300 cm⁻¹, of the atoms around the reacting bonds alone. Bader's charges are left out where their basins were doubtful, and on a slab with covalent bonds between like atoms, where their signs can mislead. Löwdin's are on another scale, and are too positive by the electrons that their orbitals miss, as their mean shows. A slab's gap and edges are those of the whole thin slab at its k-points, surface states and underside included, so they aren't the material's own. Those points omit Γ, so they can overstate even the slab's gap, and serve only to compare states. Where a molecule has no bound empty level, its LUMO is a state of its box. The dipole is the whole cell's, and is positive where its positive end is on top.", "in_order": [{"state": "the surface before the step", "is": "a minimum", "lengths_Å": {"Si49–Si41": 2.36}, "stiff_vibrations_per_cm": [2160, 2168], "bonded_neighbours_Å": {"Si41": "Si37 2.35, Si49 2.36, Si50 2.36, Si34 2.38", "Si49": "F80 1.61, Si41 2.36, Si48 2.36, Si52 2.41"}, "loewdin_charges_e": {"Si41": -0.02, "Si49": 0.7, "mean of all atoms": 0.04}, "gap_eV": {"r²SCAN+rVV10": 1.65, "HSE06-D3(BJ)": 2.08}, "band_edges_from_the_vacuum_eV": {"r²SCAN+rVV10": {"highest_filled": -5.43, "lowest_empty": -3.78}, "HSE06-D3(BJ)": {"highest_filled": -5.68, "lowest_empty": -3.6}}, "dipole_e_Å": -0.09}, {"state": "the arriving gas", "is": "a molecule of F₂", "lengths_Å": {"F81–F82": 1.4}, "bonded_neighbours_Å": {"F81": "F82 1.40", "F82": "F81 1.40"}, "loewdin_charges_e": {"F81": 0.02, "F82": 0.02, "mean of all atoms": 0.02}, "homo_lumo_gap_eV": {"r²SCAN+rVV10": 4.73, "HSE06-D3(BJ)": 7.19}}, {"state": "the surface after the step", "is": "a minimum", "energy_eV": -7.27, "lengths_Å": {"Si49–F81": 1.59, "Si41–F82": 1.63, "F81–F82": 2.44, "Si49–Si41": 3.8}, "stiff_vibrations_per_cm": [2156, 2175], "bonded_neighbours_Å": {"Si41": "F82 1.63, Si34 2.34, Si50 2.34, Si37 2.34", "Si49": "F81 1.59, F80 1.62, Si52 2.39, Si48 2.42", "F81": "Si49 1.59", "F82": "Si41 1.63"}, "loewdin_charges_e": {"Si41": 0.62, "Si49": 1.24, "F81": -0.47, "F82": -0.47, "mean of all atoms": 0.04}, "gap_eV": {"r²SCAN+rVV10": 1.85, "HSE06-D3(BJ)": 2.29}, "band_edges_from_the_vacuum_eV": {"r²SCAN+rVV10": {"highest_filled": -5.66, "lowest_empty": -3.82}, "HSE06-D3(BJ)": {"highest_filled": -5.94, "lowest_empty": -3.65}}, "dipole_e_Å": -0.22}]}, "structures": {"about": "Positions in Å of the reacting groups and the atoms that hold them, with the vacuum along +z. The minima and saddles are r²SCAN+rVV10's. The slab is periodic in its plane, so two bonded atoms may be printed a cell apart.", "the surface before the step": "Si34 2.72 8.16 12.48; Si37 5.44 5.43 12.24; Si41 4.15 6.73 13.72; Si48 1.43 4.00 13.72; Si49 3.23 4.92 14.92; Si50 5.95 7.64 14.95; Si52 4.94 3.21 14.94; F80 2.83 5.32 16.43", "the surface after the step": "Si34 2.72 8.26 12.35; Si37 5.41 5.42 12.24; Si41 4.22 6.94 13.57; Si48 1.42 3.89 13.92; Si49 3.03 4.03 15.72; Si50 5.96 7.68 14.94; Si52 5.08 3.02 15.04; F80 2.58 2.85 16.73; F81 3.08 5.24 16.76; F82 3.12 6.16 14.50"}, "run_times": ["r²SCAN+rVV10 relaxation, with the learned potential PET-MAD choosing the steps, 5 runs (80 to 82 atoms): 23 to 94 s each on 16 vCPUs (AMD EPYC, Intel Xeon).", "r²SCAN+rVV10 single point, with a search for lower electronic states, 7 runs (80 to 82 atoms): 44 to 136 s each on 16 vCPUs (AMD EPYC, Intel Xeon).", "search for the step's paths with the learned potential PET-MAD and D3(BJ), 2 runs (82 atoms): 386 to 4,301 s each on 16 vCPUs (AMD EPYC).", "starts for a second search with the learned potential PET-MAD and D3(BJ), 2 runs (82 atoms): 342 to 363 s each on 8 vCPUs (AMD EPYC).", "searches for saddles and their ends with a learned potential, and not DFT, 2 runs (82 atoms): 63 to 201 s each on one shared H100.", "search for the lowest product with the learned potential PET-MAD and D3(BJ) (82 atoms): 159 s on 16 vCPUs (AMD EPYC).", "r²SCAN+rVV10 relaxation of a molecule in the DFT code, with the learned potential PET-MAD choosing the steps (2 atoms): 16 s on 8 vCPUs (AMD EPYC).", "r²SCAN+rVV10 single point of a molecule in the DFT code, with a search for lower electronic states (2 atoms): 18 s on 8 vCPUs (AMD EPYC).", "rev-vdW-DF2 single point of a molecule in the DFT code, with a search for lower electronic states (2 atoms): 8 s on 8 vCPUs (AMD EPYC).", "RPBE single point of a molecule in the DFT code, with a search for lower electronic states (2 atoms): 5 s on 8 vCPUs (AMD EPYC).", "HSE06-D3(BJ) single point of a molecule in the DFT code, with a search for lower electronic states (2 atoms): 14 s on 8 vCPUs (AMD EPYC).", "ωB97M-V single point of a molecule in the DFT code, with a search for lower electronic states (2 atoms): 33 s on 8 vCPUs (AMD EPYC).", "rev-vdW-DF2 single point, with a search for lower electronic states, 4 runs (80 to 82 atoms): 32 to 80 s each on 16 vCPUs (AMD EPYC, Intel Xeon).", "RPBE single point, with a search for lower electronic states, 4 runs (80 to 82 atoms): 26 to 91 s each on 16 vCPUs (AMD EPYC, Intel Xeon).", "HSE06-D3(BJ) single point, with a search for lower electronic states, 4 runs (80 to 82 atoms): 15 to 17 s each on one H200.", "ωB97M-V single point, with a search for lower electronic states (80 atoms): 31 s on one H100.", "ωB97M-V single point, with a search for lower electronic states, 3 runs (80 to 82 atoms): 30 to 32 s each on one H200.", "r²SCAN+rVV10 force constants by finite differences in the DFT code, 4 runs (80 to 82 atoms): 676 to 994 s each on 16 vCPUs (AMD EPYC 9755).", "r²SCAN+rVV10 force constants by finite differences in the DFT code (2 atoms): 20 s on 8 vCPUs (AMD EPYC).", "r²SCAN+rVV10 search for saddles and their ends in the DFT code, with the learned potential PET-MAD choosing the steps (82 atoms): 313 s on 16 vCPUs (Intel Xeon).", "search for open lines to the bond with the learned potential PET-MAD and D3(BJ) (82 atoms): 518 s on 16 vCPUs (AMD EPYC).", "r²SCAN+rVV10 search for a direct attack in the DFT code, with the learned potential PET-MAD choosing the steps (82 atoms): 302 s on 16 vCPUs (AMD EPYC).", "search for an intact product with the learned potential PET-MAD and D3(BJ) (82 atoms): 194 s on 16 vCPUs (Intel Xeon)."]}